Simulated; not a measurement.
{"formula": "Y2ZnGe3", "space_group": "Pnma", "property": "plasma frequency and Fermi velocity", "method": {"name": "r²SCAN", "program": "The DFT code and BoltzTraP2 26.3.1", "known_error": "In our tests on 28 metals, its plasma frequencies missed the measured ones by 13% in the median and were mostly too high, most of all in the magnets Fe and FeSn, at 1.7 and 2.6 times the measured."}, "notes": ["BoltzTraP2 interpolated the bands from 3520 irreducible k-points. The sums over the Fermi surface are at 300 K, without spin–orbit coupling. The plasma frequency is Drude's, unscreened. All electrons are taken to have one mean free path λ, which isn't calculated. Correlations that make electrons heavier are left out."], "structure": {"cell": {"a": 6.725, "b": 4.18, "c": 17.881}, "sites": [["Y", "4c", 0.1804, 0.25, 0.0814], ["Y", "4c", 0.1979, 0.25, 0.2999], ["Zn", "4c", 0.45, 0.25, 0.9404], ["Ge", "4c", -0.0069, 0.25, 0.8179], ["Ge", "4c", 0.1197, 0.25, 0.686], ["Ge", "4c", 0.2509, 0.25, 0.4648]], "relaxed_in": "r²SCAN", "starting_structure": "a calculated one from the Alexandria database"}, "values": {"plasma_frequency_eV": 1.62, "rms_fermi_velocity_1e5_m_per_s": 3.47, "resistivity_times_mean_free_path_1e-16_ohm_m2": 70.8, "lowest_plasma_frequency_eV": 1.49, "highest_plasma_frequency_eV": 1.8, "resistivity_times_mean_free_path_along_best_axis_1e-16_ohm_m2": 59.1, "resistivity_times_mean_free_path_along_worst_axis_1e-16_ohm_m2": 80.0}, "ground_state": {"method": "r²SCAN", "program": "dft", "energy_above_hull_meV_per_atom": 4, "magnetic_order": "none"}, "notes_on_the_results": {"notes": ["The plasma frequency is 1.80 eV along a, 1.54 along c and 1.49 along b, with a root mean square of 1.62. On their own k-mesh, these sums have 0.17 states per eV and atom at the Fermi level.", "The resistivity times λ is 59.1 × 10⁻¹⁶ Ω m² along a, 77.1 along b and 80.0 along c, with a harmonic mean of 70.8."]}, "run_times": {"this_property": ["r²SCAN single point with band energies, 14 runs (24 atoms, 100 k-points): from 40 s (bands at 320 k-points) to 5.6 min (bands at 1,173 k-points) on 16 vCPUs, summing to 27 min.", "BoltzTraP2, band interpolation and Boltzmann transport, 5 runs (24 atoms, 9 bands): from 3 s (42 irreducible k-points) to 11 s (1,344 irreducible k-points) on 4 vCPUs (AMD EPYC), summing to 25 s.", "BoltzTraP2, band interpolation and Boltzmann transport (24 atoms, 9 bands, 3,520 irreducible k-points): 55 s on 32 vCPUs (AMD EPYC).", "Together these used 7.8 vCPU-hours."]}}